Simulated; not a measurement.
{"formula": "SiTe2", "space_group": "Ibam", "property": "band gap under pressure", "method": {"name": "r²SCAN+rVV10, from cells of slightly less and more volume with the shape and atoms relaxed, at 0 K", "program": "dft", "known_error": "In our tests of r²SCAN on nine mostly stiff crystals without moments, the gap's dE/d ln V was on average 1.0 eV from the measured one and its dE/dP 7 meV per GPa, though a soft crystal's error per GPa can be many times that."}, "notes": ["Its molecules, chains or layers are only weakly bound to one another, so the modulus, and any slope per GPa, is rough.", "The slopes leave out spin–orbit coupling, which can change them.", "The remaining notes are on the crystal's structure and ground state.", "With spin–orbit coupling a gap in r²SCAN+rVV10 is usually too narrow, so it needn't be nearer the real one than the gap without."], "caution": "Some of these results are doubtful; see the notes after them.", "structure": {"cell": {"a": 6.79, "b": 9.488, "c": 6.438}, "sites": [["Si", "4a", 0, 0, 0.25], ["Te", "8j", 0.2185, 0.1326, 0]], "relaxed_in": "r²SCAN+rVV10", "starting_structure": "a guess, made by putting other elements into a known structure and scaling its cell"}, "values": {"gap_slope_with_pressure_meV_per_GPa": null, "gap_slope_with_log_volume_eV": null, "least_direct_gap_slope_with_log_volume_eV": 2.38, "hydrostatic_bulk_modulus_GPa": 12.1}, "ground_state": {"method": "r²SCAN+rVV10", "program": "dft", "energy_above_hull_meV_per_atom": 32, "band_gap_eV": 0.36, "band_gap_with_spin_orbit_eV": 0.22, "magnetic_order": "none"}, "notes_on_the_results": {"notes": ["With 1% less and more volume (steps of 0.01 in ln V), and the shape and atoms relaxed, the pressure changes by +0.13 and −0.12 GPa, which is a bulk modulus of 12.1 GPa. Each 1% of volume changes a by 0.44%, b by 0.42% and c by 0.13%.", "The r²SCAN+rVV10 gap changes by −39 meV when squeezed and by +31 meV when stretched. Those make no single slope, as the top of the valence bands moves to another k-point when squeezed. The squeezed side alone gives a dE/d ln V of 3.89 eV and the stretched side 3.10, and neither counts as a result.", "The least direct gap changes by −24 meV when squeezed and by +24 meV when stretched, so its dE/d ln V is 2.38 eV and its dE/dP is −197.5 meV per GPa.", "Its elastic constants didn't settle whether the structure is mechanically stable, and these results are for it with its symmetry kept.", "The remaining notes are on the crystal's structure and ground state.", "The crystal lies 32 meV per atom above another structure of this formula, one built by analogy with a form of SiS₂, in space group P2_1/c, whose strongest bonds, judged by their lengths, form a three-dimensional network.", "In r²SCAN+rVV10, a gap as narrow as this crystal's is often half the real one, or less."]}, "run_times": {"this_property": ["r²SCAN+rVV10 relaxation in a fixed cell, 6 runs (6 atoms, 192 k-points): from 6 s to 7 s (both of those: 1 step) on 16 vCPUs, summing to 40 s.", "r²SCAN+rVV10 single point with band energies, 3 runs (6 atoms, 5×5×5 k-mesh): from 10 s (bands at 45 k-points) to 11 s (bands at 56 k-points) on 4 vCPUs (AMD EPYC), summing to 31 s.", "Together these used 13 vCPU-minutes."]}}